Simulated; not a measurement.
{"formula": "Ba2SrMg3", "space_group": "P4/mmm", "property": "relaxed structure and formation energy", "method": {"name": "r²SCAN", "program": "dft", "known_error": "On alloys and other crystals with few anions or none in our tests, it missed measured formation enthalpies by 0.05 eV per atom and volumes by 1.5% on average. Its competing phases and elements may have used any of our builds. Put on one zero, their energies agreed within 0.13 meV per atom in nine of ten, but about one magnetic run in fifty ended in another state."}, "notes": ["A learned potential took the relaxation's first steps, and DFT finished it. No distortion of lower symmetry was looked for, except any that an order of spins or orbitals brings, so the crystal may be unstable against one.", "The hull is built from a list of measured and predicted phases of these elements, in the same method. Most of those were relaxed by a learned potential and then loosely by DFT, which in a few left the potential's cell as it was.", "The states at the Fermi level are averaged over about 0.1 eV.", "A label such as Mg1 counts that element's sites, in the structure's order.", "The formation energy is relative to bcc Ba, fcc Sr (ferromagnetic in r²SCAN, unlike the real metal; the moments lower that metal by about 8 meV per Sr atom) and hcp Mg.", "Our list of phases has no other structure of this formula, so none was compared."], "structure": {"cell": {"a": 4.313, "c": 12.978}, "sites": [["Ba", "2g", 0, 0, 0.3273], ["Sr", "1a", 0, 0, 0], ["Mg", "1d", 0.5, 0.5, 0.5], ["Mg", "2h", 0.5, 0.5, 0.152]], "relaxed_in": "r²SCAN", "before_relaxation": {"source": "a calculated one from the Alexandria database", "space_group": "P4/mmm", "cell": {"a": 4.308, "c": 12.865}, "sites": [["Ba", "2g", 0, 0, 0.3269], ["Sr", "1a", 0, 0, 0], ["Mg", "1d", 0.5, 0.5, 0.5], ["Mg", "2h", 0.5, 0.5, 0.1538]]}}, "values": {"formation_energy_eV_per_atom": -0.05, "energy_above_hull_meV_per_atom": 34, "cohesive_energy_eV_per_atom": 1.88, "band_gap_eV": 0.0, "states_at_fermi_level_per_eV_per_atom": 0.75, "unenhanced_sommerfeld_coefficient_mJ_per_K2_per_mol_of_atoms": 1.76, "density_g_per_cm3": 2.99, "volume_Å3_per_atom": 40.23, "magnetic_order": "none", "dimensions_of_bonding": 3, "is_polar": false, "nearest_neighbours_Å": {"Sr–Mg": 3.63, "Ba–Mg": 3.78}, "neighbours": {"Ba": "8 Mg (4 at 3.78 and 4 at 3.80 Å), 1 Sr at 4.25 Å and 4 Ba at 4.31 Å", "Sr": "8 Mg at 3.63 Å and 2 Ba at 4.25 Å", "Mg1": "8 Ba at 3.78 Å", "Mg2": "4 Sr at 3.63 Å and 4 Ba at 3.80 Å"}, "shortest_distances_of_other_pairs_Å": {"Mg–Mg": 3.95}, "lowest_mixture_of_other_formulas": [{"formula": "SrMg2", "space_group": "P6_3/mmc", "share_of_atoms": 0.4, "formation_energy_eV_per_atom": -0.111, "structure_is_from": "the Materials Project"}, {"formula": "BaMg2", "space_group": "P6_3/mmc", "share_of_atoms": 0.35, "formation_energy_eV_per_atom": -0.097, "structure_is_from": "the Materials Project"}, {"formula": "Ba13Sr2", "space_group": "P-1", "share_of_atoms": 0.25, "formation_energy_eV_per_atom": -0.022, "structure_is_from": "Alexandria"}], "energy_above_that_mixture_meV_per_atom": 34}, "notes_on_the_results": {"notes": ["The relaxed crystal is itself among the listed phases, one from Alexandria.", "No lower state came from starting with parallel or opposed spins."]}, "run_times": {"relaxation_and_ground_state": ["The learned potential PET-MAD, first guess at the structure, which DFT may not use (6 atoms): 15 s on 4 vCPUs (AMD EPYC).", "r²SCAN single point, 9 runs: from 8 s (6 atoms, 128 k-points, light settings) to 27 s (12 atoms, 64 k-points, spin-polarised, light settings) on 4 vCPUs (AMD EPYC), summing to 2.5 min.", "r²SCAN relaxation (6 atoms, 144 k-points, 6 steps): 25 s on 4 vCPUs (AMD EPYC).", "r²SCAN relaxation (6 atoms, 384 k-points, 5 steps): 10 s on 16 vCPUs (AMD EPYC).", "r²SCAN single point with band energies (6 atoms, 243 k-points, bands at 111 k-points): 22 s on 4 vCPUs (AMD EPYC).", "Together these used 17 vCPU-minutes."]}}